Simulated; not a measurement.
{"material": "amorphous Hf₄₀Ta₃₅Ba₂₅ oxide", "nominal_atomic_percent": {"Ba": 8.55, "Hf": 13.68, "O": 65.81, "Ta": 11.97}, "how_its_cells_were_made": "The learned potential PET-MAD-S 1.6 cooled 6 melts of about 101 atoms (starting temperature 4500 K) at 98 to 99 K/ps, with its pressure corrected to DFT's, to 45% of their starting temperature, and then to 300 K in a few ps. VASP, in r²SCAN+rVV10 without spin, then relaxed each glass's atoms and volume at 0 K. Springs kept the hot anions from pairing. So fast a quench leaves more disorder than a real glass has, and the composition may really crystallise or unmix.", "cell": "Number 4 of 6. One cell's values scatter about the glass's.", "atoms_in_the_cell": {"Ba": 8, "Hf": 14, "O": 66, "Ta": 12}, "structure": {"method": "A learned potential's quench, last relaxed in r²SCAN+rVV10 by our DFT code.", "cubic_cell_side_angstrom": 11.433, "positions_angstrom": {"Ba": [[5.74, 3.46, 5.02], [7.54, 9.86, 1.34], [2.36, 9.24, 3.36], [0.41, 2.09, 2.01], [3.48, 2.46, 9.68], [4.36, 5.59, 1.86], [1.66, 8.99, 7.81], [9.52, 2.83, 5.69]], "Hf": [[2.05, 5.99, 10.88], [10.49, 8.75, 4.43], [1.76, 3.36, 6.54], [10.11, 4.63, 11.08], [4.15, 5.95, 7.82], [11.05, 1.75, 9.55], [10.16, 8.07, 10.12], [6.93, 7.19, 10.15], [7.22, 1.31, 8.18], [5.17, 7.32, 5.07], [8.85, 7.39, 6.94], [10.86, 5.04, 8.1], [4.1, 0.29, 6.74], [7.67, 4.41, 8.71]], "O": [[10.6, 6.62, 0.19], [3.19, 4.21, 7.83], [0.43, 5.39, 9.78], [7.2, 7.38, 5.63], [9.62, 3.72, 9.21], [9.45, 9.28, 6.25], [0.51, 2.23, 5.27], [1.17, 0.42, 9.36], [9.38, 2.51, 3.14], [6.01, 5.6, 8.95], [4.85, 7.93, 7.0], [11.25, 8.07, 2.63], [6.97, 2.7, 9.85], [2.47, 1.1, 0.17], [5.52, 8.61, 9.6], [0.4, 5.65, 3.8], [7.34, 3.12, 7.22], [2.25, 10.39, 1.18], [5.03, 5.55, 6.07], [1.37, 5.66, 1.33], [8.3, 0.65, 6.54], [5.13, 1.55, 0.37], [10.5, 7.15, 8.28], [7.23, 10.68, 8.42], [6.72, 3.3, 2.11], [8.37, 8.4, 10.9], [4.4, 0.02, 2.75], [5.25, 1.42, 7.93], [2.81, 9.75, 10.18], [0.43, 5.03, 6.4], [5.63, 7.24, 0.22], [11.11, 0.36, 0.03], [11.38, 10.54, 4.44], [1.91, 0.66, 3.65], [8.06, 4.66, 4.21], [7.89, 0.89, 0.57], [7.23, 11.23, 3.52], [2.5, 1.5, 6.74], [3.32, 4.63, 11.05], [5.82, 10.35, 6.11], [6.2, 6.5, 3.45], [8.39, 3.76, 0.41], [11.18, 0.02, 6.91], [11.34, 3.02, 11.02], [8.91, 5.33, 7.3], [5.07, 9.08, 3.93], [4.93, 1.06, 5.07], [9.65, 6.88, 5.11], [3.27, 7.1, 9.52], [9.03, 6.06, 2.36], [2.46, 6.67, 6.88], [2.56, 10.54, 5.85], [4.89, 10.03, 0.4], [7.44, 7.99, 8.22], [2.58, 4.39, 5.02], [9.93, 9.68, 8.88], [0.76, 7.92, 5.23], [3.27, 6.88, 4.2], [2.98, 7.5, 0.65], [0.33, 9.1, 10.7], [9.31, 0.98, 8.87], [10.48, 4.34, 1.68], [4.29, 10.34, 8.18], [8.51, 5.84, 10.06], [0.37, 3.05, 8.1], [8.61, 8.52, 3.4]], "Ta": [[5.9, 9.41, 7.85], [5.64, 10.89, 4.22], [4.01, 8.48, 10.85], [8.6, 3.99, 2.46], [9.53, 10.87, 7.47], [1.17, 0.4, 5.27], [1.74, 6.16, 5.17], [1.18, 10.82, 11.0], [6.92, 2.33, 0.36], [8.06, 6.78, 3.93], [3.9, 0.09, 0.99], [11.19, 6.24, 2.12]]}}, "density": {"method": "The volume that VASP's r²SCAN+rVV10 gave after the learned potential's quench.", "known_error": "It was 4% from the measured density (root mean square) in 45 oxide glasses and dense films.", "g_per_cm3": 7.58}, "thermal_conductivity": {"method": "Calculated by the harmonic theory of Allen and Feldman, in r²SCAN+rVV10 without spin, by our plane-wave PAW DFT code. That relaxed the cell's atoms again at its volume, to 0.003 eV/Å, and found its force constants by perturbation theory, at 500 eV and Γ. They were interpolated to 4×4×4 wavevectors, with the long-ranged forces of the Born charges. A mode's diffusivity sums its couplings to the others by the heat flux, and we gave that sum's delta function a Gaussian's standard deviation of 1 meV, which is four spacings of the lower half of the modes. The modes have Bose–Einstein statistics, and the structure is frozen at every temperature. Anharmonicity, the long free paths of sound waves, any electrons' heat and a film's interfaces are left out.", "known_error": "It usually reads low, and it failed its check on films. For about 55 bulk oxide glasses at room temperature, it gave a median 0.8 of the measured value, and 0.65 to 1.1 for eight in ten. About a quarter of those were measured as diffusivities, which we multiplied by our own heat capacities. For 19 oxide and nitride films the median was 0.8 too, but that range was 0.5 to 1.6, and it predicted the changes between one laboratory's films no better than assuming none. In–Zn and In–Ga–Zn oxides read 0.45 to 0.75, and no oxide of Hf or Zr could be checked. Other temperatures are nearly unchecked, and the cold values can be much lower still, as Si₃N₄'s was at 100 K.", "cautions": ["Some of these results are doubtful; see the notes after them."], "at_300_k_w_per_m_k": 0.616, "along_x_y_and_z_at_300_k_w_per_m_k": [0.569, 0.66, 0.62], "by_temperature_w_per_m_k": {"100 K": 0.336, "150 K": 0.44, "200 K": 0.518, "250 K": 0.575, "300 K": 0.616, "400 K": 0.669, "500 K": 0.698, "600 K": 0.716}, "notes_on_the_results": {"cautions": ["In this cell, some interpolated modes away from Γ are imaginary, and are left out."]}}, "dielectric_response": {"method": "Perturbation theory in r²SCAN+rVV10 by our DFT code, on a shifted 2×2×2 mesh, with the ions' part from the harmonic modes at Γ. One soft mode can dominate that part in a cell.", "known_error": "These weren't themselves checked against measurements. In 356 oxide cells both constants were a median 2% above those of a method in VASP, whose static constant erred by about 25% against measured oxides. That one was 1.6 to 1.8 times too high for five of nine films with much La or Zr, and only 0.4 to 0.6 of the four highest measured constants, those of Nb₂O₅, SrTa₂O₆, LaLuO₃ and a bismuth borate.", "electronic_dielectric_constant": 3.87, "static_dielectric_constant": 18.0, "mean_born_charges_e": {"Ba": 2.84, "Hf": 4.9, "O": -2.4, "Ta": 5.58}}, "run_times": ["r²SCAN+rVV10 relaxation, perturbation theory with a field and Allen–Feldman sums in our DFT code (100 atoms): 775 s on 16 vCPUs (AMD EPYC)."]}